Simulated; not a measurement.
{"formula": "Sr2Al2O5", "space_group": "Ima2", "property": "electronic permittivity and Born charges", "method": {"name": "HSE06 perturbation theory, with the ions held, on the structure from r²SCAN", "program": "dft", "known_error": "In our tests of HSE06 on 19 crystals without moments, the electronic permittivity was typically 2% from the measured one, and at worst 35% too low."}, "notes": ["Those differ slightly, which adds to the error of any difference between the runs, and can by itself fail a check.", "The indices and the reflectance, at normal incidence, hold well below the gap and above the vibrations, and the polarisability is by Clausius and Mossotti's relation. A single permittivity is a mean over directions, and the single index and the reflectance follow from the mean electronic permittivity. The principal indices are listed lowest first, and the birefringence is their spread.", "Tensors have x along a and y in the plane of a and b, and a Born tensor is that of the atom at its site's listed position, with a row for each direction of the field. An element's sites are numbered in the structure's order.", "The structure's stability wasn't tested in HSE06.", "The remaining notes are on the crystal's structure and ground state.", "The gap in r²SCAN is typically 20 to 30% too narrow, by our tests."], "caution": "Some of these results are doubtful; see the notes after them.", "structure": {"cell": {"a": 14.867, "b": 5.547, "c": 5.423}, "sites": [["Sr", "8c", 0.1116, 0.0122, 0], ["Al", "4a", 0, 0, 0.4963], ["Al", "4b", 0.25, 0.572, 0.0237], ["O", "4b", 0.25, 0.6739, 0.33], ["O", "8c", 0.0072, 0.7478, 0.2474], ["O", "8c", 0.1414, 0.0489, 0.4858]], "relaxed_in": "r²SCAN", "starting_structure": "a calculated one from the Alexandria database"}, "values": {"electronic_permittivity": 3.19, "refractive_index": 1.79, "principal_refractive_indices": [1.779, 1.783, 1.796], "birefringence": 0.017, "reflectance_below_the_gap": 0.08, "electronic_polarisability_Å3_per_formula_unit": 11.3, "electronic_permittivity_tensor": [[3.23, 0, 0], [0, 3.18, 0], [0, 0, 3.17]], "born_charges_e": [{"site": "Sr", "mean": 2.44, "tensor": [[2.3, -0.08, -0.07], [-0.09, 2.55, 0.03], [-0.06, 0.03, 2.47]]}, {"site": "Al1", "mean": 3.1, "tensor": [[3.03, 0.07, 0], [0.04, 3.18, 0], [0, 0, 3.1]]}, {"site": "Al2", "mean": 2.53, "tensor": [[2.99, 0, 0], [0, 2.18, -0.05], [0, -0.1, 2.44]]}, {"site": "O1", "mean": -2.02, "tensor": [[-2.02, 0, 0], [0, -1.84, -0.37], [0, -0.4, -2.21]]}, {"site": "O2", "mean": -2.18, "tensor": [[-1.81, 0, 0], [0, -2.4, -0.18], [0, -0.19, -2.33]]}, {"site": "O3", "mean": -2.07, "tensor": [[-2.5, 0.24, -0.05], [0.26, -1.91, 0.01], [-0.07, 0.01, -1.81]]}]}, "ground_state": {"method": "r²SCAN", "program": "dft", "energy_above_hull_meV_per_atom": 52, "magnetic_order": "none"}, "notes_on_the_results": {"notes": ["The field's k-mesh was a little too coarse. So HSE06's response is corrected by two thirds of the change that r²SCAN shows from that mesh to a converged one, since HSE06's electronic permittivity changed by about that share in our tests. Uncorrected, the mean electronic permittivity is 3.18."]}, "run_times": {"this_property": ["HSE06 single point (18 atoms, 15 k-points): 17 s on 16 vCPUs (AMD EPYC).", "HSE06 DFPT permittivity and Born charges with their ground state (18 atoms, 15 k-points): 6.9 min on 16 vCPUs (AMD EPYC).", "r²SCAN DFPT permittivity and Born charges with their ground state (18 atoms, 15 k-points): 71 s on 4 vCPUs (AMD EPYC).", "r²SCAN DFPT permittivity and Born charges with their ground state (18 atoms, 36 k-points, further k-points of its own for the field's response): 12 s on 16 vCPUs (AMD EPYC).", "Together these used 2.0 vCPU-hours."]}}